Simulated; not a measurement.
{"formula": "Y2Cu2O2SeS", "space_group": "P4mm", "property": "elastic stiffness", "method": {"name": "r²SCAN, from the stresses under strains of about 1% with the atoms relaxed, at 0 K", "program": "dft", "known_error": "In our tests of r²SCAN on semiconductors and insulators without moments, the bulk modulus was typically 6% from the measured one (167 crystals), and the shear modulus 4%, mostly too high (57)."}, "notes": ["The constants are the independent ones, in Voigt's notation, with x along a and y in the plane of a and b.", "The first three moduli are a polycrystal's, as Hill's means of Reuss's and Voigt's bounds, and they give the sound speeds and the Debye temperature. The hydrostatic bulk modulus is a single crystal's, in the limit of zero pressure. The minimum conductivity is Cahill's estimate of what vibrations alone would carry in the same solid fully disordered, at high temperature, and isn't the crystal's.", "An elastically stable crystal can still have unstable vibrations.", "The remaining notes are on the crystal's structure and ground state.", "r²SCAN puts Cu's and Ag's filled d levels too high, so such a compound's gap is typically 0.6 to 1.1 eV too narrow, and can close."], "values": {"bulk_modulus_GPa": 94.6, "shear_modulus_GPa": 41.0, "young_modulus_GPa": 107, "poisson_ratio": 0.31, "elastically_stable": true, "elastic_constants_GPa": {"C11": 199, "C12": 51.7, "C13": 60.7, "C33": 124, "C44": 26.8, "C66": 50.5}, "density_g_per_cm3": 5.9, "hydrostatic_bulk_modulus_GPa": 92.8, "bulk_modulus_bounds_GPa": [92.8, 96.5], "shear_modulus_bounds_GPa": [37.8, 44.1], "universal_anisotropy_index": 0.86, "bulk_over_shear_modulus": 2.31, "young_moduli_along_x_y_z_GPa": [166, 166, 95.0], "linear_compressibilities_along_x_y_z_per_TPa": [2.68, 2.68, 5.43], "longitudinal_sound_speed_km_per_s": 5.03, "transverse_sound_speed_km_per_s": 2.64, "mean_sound_speed_km_per_s": 2.95, "debye_temperature_K": 350, "minimum_lattice_thermal_conductivity_W_per_m_K": 0.91}, "structure": {"cell": {"a": 3.842, "c": 8.544}, "sites": [["Y", "1a", 0, 0, 0], ["Y", "1b", 0.5, 0.5, 0.2635], ["Cu", "2c", 0.5, 0, 0.6544], ["O", "2c", 0.5, 0, 0.1316], ["Se", "1a", 0, 0, 0.46], ["S", "1b", 0.5, 0.5, 0.8146]], "relaxed_in": "r²SCAN", "starting_structure": "a calculated one from the Open Quantum Materials Database"}, "ground_state": {"method": "r²SCAN", "program": "dft", "energy_above_hull_meV_per_atom": 42, "magnetic_order": "none"}, "run_times": {"this_property": ["r²SCAN relaxation in a fixed cell for the elastic constants, 2 runs (8 atoms, 144 k-points, 5 steps): 12 to 15 s each on 16 vCPUs (AMD EPYC).", "r²SCAN relaxation in a fixed cell for the elastic constants, 3 runs (8 atoms, 144 k-points): from 19 s (3 steps) to 28 s (4 steps) on 4 vCPUs (AMD EPYC), summing to 74 s.", "Together these used 12 vCPU-minutes."]}}